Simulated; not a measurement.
{"formula": "KLiMnO2", "space_group": "C2/m", "property": "magnetic ordering temperature, exchange couplings and magnons", "method": {"name": "r²SCAN linear response, with a classical Monte Carlo", "program": "The DFT code and UppASD 6.0.2"}, "notes": ["The spins are turned slightly, with all the electrons free to relax, and the energy is mapped on E = −Σ J e·e over pairs of unit vectors, so a positive J favours parallel spins.", "The magnons are from linear spin-wave theory without anisotropy.", "The response leaves out the U with which the crystal was relaxed.", "The Curie–Weiss temperature is much rougher than an ordering temperature, and can have the wrong sign where couplings compete.", "A coupling's neighbours are the number of such pairs that an atom of its first site has, on average.", "With the same couplings, quantum spins S would have mean-field and Curie–Weiss temperatures (S + 1)/S times as large as these classical ones.", "The remaining notes are on the crystal's structure and ground state.", "In our tests on oxides of divalent Mn or Ni, the gap in r²SCAN with a U was mostly too narrow, by up to 1.8 eV.", "r²SCAN+U can choose the wrong magnetic order, or give one to a crystal that really has none."], "caution": "Some of these results are doubtful; see the notes after them.", "structure": {"cell": {"a": 11.075, "b": 3.377, "c": 8.339, "beta": 120.73}, "sites": [["K", "4i", 0.1586, 0, 0.1313], ["Li", "4i", 0.3375, 0, 0.5547], ["Mn", "4i", 0.0447, 0, 0.6832], ["O", "4i", 0.1626, 0, 0.5586], ["O", "4i", 0.4685, 0, 0.1935]], "relaxed_in": "r²SCAN+U (U = 1.7 eV on Mn)", "starting_structure": "a calculated one from the Materials Project"}, "values": {"neel_temperature_K": null, "mean_field_temperature_K": 746, "curie_weiss_temperature_K": -732, "model_keeps_the_order": true, "magnon_bandwidth_meV": 79, "fastest_magnon_speed_km_per_s": 27, "slowest_magnon_speed_km_per_s": 0.87, "mean_spins_with_what_they_induce_μB": {"Mn": 4.85}, "chief_couplings": [{"pair": "Mn–Mn", "distance_Å": 2.69, "neighbours": 1, "spins": "opposed", "J_meV": -109.7}, {"pair": "Mn–Mn", "distance_Å": 3.38, "neighbours": 2, "spins": "opposed", "J_meV": -40.2}, {"pair": "Mn–Mn", "distance_Å": 4.32, "neighbours": 2, "spins": "parallel", "J_meV": 0.42}, {"pair": "Mn–Mn", "distance_Å": 5.86, "neighbours": 1, "spins": "opposed", "J_meV": -0.7}, {"pair": "Mn–Mn", "distance_Å": 5.86, "neighbours": 2, "spins": "half opposed", "J_meV": 0.0}, {"pair": "Mn–Mn", "distance_Å": 6.76, "neighbours": 2, "spins": "parallel", "J_meV": 0.6}, {"pair": "Mn–Mn", "distance_Å": 6.76, "neighbours": 2, "spins": "parallel", "J_meV": -0.1}]}, "ground_state": {"method": "r²SCAN+U", "program": "dft", "energy_above_hull_meV_per_atom": 0, "magnetic_order": "antiferromagnetic"}, "notes_on_the_results": {"notes": ["In this calculation it is an insulator.", "All of one atom's couplings add up to: Mn +193 meV. In such a sum each counts as positive where it favours this order. The model fades them out between 7 and 14 Å, and each sum is of the faded ones, though the chief couplings are given whole. In the model, parallel spins lie 191 meV per spin above this order, with the structure held.", "In the model this order is stable against every small turn, so no spiral, canting or other order lies lower.", "In a classical Monte Carlo (UppASD) it orders at 59 K, against 746 K in mean field. Its couplings of over a twentieth of the strongest join the spins only into chains. The Monte Carlo's figure then rests on what little holds the order together, and on the shape of the sample that was simulated, so it isn't given as a value. Whether and where the real crystal orders would also depend on quantum fluctuations and on the anisotropy, which is left out.", "The response is on a k-mesh of 80 points, with a smearing of 0.05 eV.", "For Cr, Mn, Fe and Ni, r²SCAN's couplings are usually too strong (judging by Alaei et al., arXiv:2504.15764). Classical spins order too low, which partly hides that in the temperature.", "The remaining notes are on the crystal's structure and ground state.", "Learned potentials relaxed some other structures of this formula and put them higher, and DFT didn't calculate them, so one may still be lower."]}, "run_times": {"this_property": ["r²SCAN single point (20 atoms, 60 k-points, spin-polarised, light settings): 6 s on 16 vCPUs (AMD EPYC).", "r²SCAN single point with exchange couplings (20 atoms, 80 k-points, spin-polarised): 2.5 min on 16 vCPUs (Intel Xeon).", "UppASD, classical Heisenberg Monte Carlo temperature scan with the model's ground state and spin waves (4 spins and 344 couplings per cell, supercells of some thousands of spins): 2.9 min on 2 vCPUs (AMD EPYC).", "Together these used 47 vCPU-minutes."]}}